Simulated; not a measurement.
{"formula": "Ti2AuN", "space_group": "Cmcm", "property": "optical response and colour of a metal", "method": {"name": "r²SCAN", "program": "dft", "known_error": "In our tests on 21 metals, its reflectance near 633 nm missed the measured one by 4 percentage points in the median, but by 19 to 28 in copper, TiN and AuAl₂, and in an earlier test by 38 in VN."}, "notes": ["The spectrum is that of independent particles, without local fields or spin–orbit coupling. The free electrons' damping isn't calculated, but taken as 0.1 eV. The transitions between bands are smeared by 0.1 eV, and their lifetimes, which would smooth peaks and dips, are left out.", "A reflectance is a flat surface's at normal incidence, and the colour is that of its mirror reflection in daylight. They and ε are means over polarisations. The film is free-standing and has that mean ε, and the sunlight is AM1.5G. The sphere is far smaller than the wavelength, and a value for a range is a mean over photon energy.", "r²SCAN puts the filled d bands of Au too high, so any transitions from them begin too low, in a true metal by some tenths of an eV.", "The lowest plasmon is taken as the first energy at which ε₁ rises through zero with an ε₂ under 2, or under 5 if that zero is sharp. The strongest peak of energy loss can lie far higher. Over 8 eV ε₁ often grazes zero, so the plasmon can be many eV wide, and another zero could have counted. Its energy hasn't been tested against measurement."], "values": {"unscreened_plasma_energy_of_free_electrons_eV": 2.99, "least_unscreened_plasma_energy_over_polarisations_eV": 2.42, "polarisation_of_plasmon_and_onset": "along a", "lowest_plasmon_eV": 13.12, "interband_onset_eV": null, "reflectance_percent": {"450 nm": 51, "550 nm": 54, "633 nm": 53, "650 nm": 54}, "permittivity_at_633_nm": {"ε1": 1.1, "ε2": 21}, "interband_ε2": {"0.5 eV": 66, "0.75 eV": 42, "1 eV": 40, "1.25 eV": 32, "1.5 eV": 28, "2 eV": 20, "3 eV": 12, "5 eV": 9.2}, "colour_CIELAB": {"L*": 78, "a*": -2, "b*": 2, "C*": 3}, "sunlight_absorbed_by_an_opaque_piece_percent": 43, "daylight_through_a_10_nm_film_percent": 22, "width_of_hyperbolic_range_eV": 0.0, "absorption_of_a_small_sphere_in_water_um2_per_um3": {"400 to 700 nm": 16, "700 to 1350 nm": 4.7}, "mean_interband_ε2_from_800_to_2500_nm": 40}, "structure": {"cell": {"a": 2.998, "b": 16.557, "c": 4.278}, "sites": [["Ti", "4c", 0, 0.1143, 0.25], ["Ti", "4c", 0, 0.2851, 0.25], ["Au", "4c", 0, 0.45, 0.25], ["N", "4c", 0, 0.7003, 0.25]], "relaxed_in": "r²SCAN", "starting_structure": "a calculated one from the Alexandria database"}, "ground_state": {"method": "r²SCAN", "program": "dft", "energy_above_hull_meV_per_atom": 0, "magnetic_order": "none"}, "notes_on_the_results": {"notes": ["The free electrons' plasma energy is 2.99 eV (3.6 along a, 2.4 along b and 2.8 along c). The plasmon is given for light polarised along a, where the crystal conducts best. That polarisation's ε₁ first rises through zero at 1.71 eV, but with an ε₂ of 22 that is too damped to count as a plasmon. The lowest zero that is sharp, or has little loss, is the plasmon at 13.12 eV.", "For light polarised along a, the ε₂ of the transitions between bands is already over 1 at 0.3 eV, the lowest energy that is looked at, so no onset is given. A clear window, in which it stays under 1 just above the plasmon, is looked for only where the plasmon lies under 5 eV.", "At 633 nm, by axis, ε is 2.3 + 21i along a, −0.12 + 23i along b and 1.0 + 18i along c. Depending on the polarisation, it reflects 53% along a, 56% along b and 51% along c, a contrast of 5 points.", "The absorption of a small sphere of it in water has no strong, clear peak between 0.5 and 5 eV, but rises to 46 μm² per μm³ by 5 eV. The sphere's plasmon needs ε₁ near −3.5 and a small ε₂.", "From 0.42 eV to 2.88 eV, ε₁ is negative for one polarisation and positive for another, and that is the widest of several such stretches. But to count as hyperbolic it has to be larger in size than ε₂ in both, and no such range is 0.05 eV wide. Within that stretch it comes nearest at 1.08 eV, where ε is −13 + 39i along a, 15 + 47i along b and 6.3 + 33i along c."]}, "run_times": {"this_property": ["r²SCAN single point with independent-particle optics (8 atoms, 560 k-points, 280-point k-mesh for the optics, 104 bands, k·p interpolation between the k-points): 60 s on 4 vCPUs (AMD EPYC)."]}}